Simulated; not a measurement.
{"property": "binding of a point defect to a dislocation", "host": "GaP", "host_structure": "zinc-blende", "dislocation": "Lomer edge dislocation", "burgers_vector": "1/2⟨110⟩, 3.86 Å long", "line": "⟨110⟩", "glide_plane": "{001}", "core": "Ga core", "form": "5/7 ring (rings as seen along the line)", "defect": "Si in place of Ga", "series": ["Substitutes for Ga, and its vacancy, at the Lomer edge dislocation (Ga core) in GaP, by defect", "Si in place of Ga at the dislocations of GaP, by dislocation"], "definition": "The defect's energy in the perfect crystal less that at its best place found at the core, each over the same cell without it, so that a positive value means attraction. The defect is defined by the atoms added and removed, and may take any shape. The main value has the Fermi level at the middle of each method's own gap, and on each side the charge that HSE06 makes stable there, among those found. The cores' own bands keep their filling.", "cell": "A periodic cell of 560 atoms, 15.4 Å long along the line, has two straight dislocations of opposite sign. Each lies 19 Å from the nearest other, and the cell was strained to cancel its mean stress, except along the line. The two cores are chemically unlike, and can carry opposite charges, which shifts each one's electrostatic potential. One dislocation takes the defect.", "method": "Plane-wave PAW DFT in our DFT code, at 0 K, with no vibrations or spin–orbit coupling. Every run has a cutoff of 330 eV (the middle of its fade, and below the program's default for many elements) and Gaussian smearing of 0.01 eV. r²SCAN relaxed the structures, at its own lattice. The values in HSE06 and a dielectric-dependent r²SCAN hybrid (10.7% exact exchange, which is 1/ε∞ in r²SCAN) are single points on those. Each supercell's energy follows our DFT code's search for lower electronic states, magnetic ones included. The reference is a perfect supercell of 576 atoms with the same length along the line. Forces are under 0.02 eV/Å, at the k-point (¼, ¼, ¼). Charged cells have Kumagai and Oba's correction, with r²SCAN's static permittivity (a mean of 11.4), and the two cells are aligned by the potential at the atoms farthest from the cores. A charge counts only where our own test finds its carriers bound to the defect, and not spread through the cell or along a core. A carrier that only a hybrid's own relaxation would trap is missed.", "search": "At the core the learned potential PET-MAD made 54 relaxations, from unlike sites and from random leaps. At each charge of the main search another learned potential relaxed 32 starts. DFT relaxed 10 structures: the lowest of those and some sites picked for their strain or bonding, and at other charges its own lowest and some with a bond opened. The perfect crystal was searched likewise, with 7 in DFT.", "known_errors": "This kind of calculation missed its small check against measurements. In Si, r²SCAN binds neutral O 44% and neutral B 90% more strongly than measured, and neutral Au 53% more weakly, though measurements average over sites. A weaker check of sites, mostly against images of nitride alloys, passed with 9 of 10: in eight cases in GaN, AlN and diamond (four from one experiment) r²SCAN puts the solute on the observed side of the core, as its size alone would, and in GaN it picks the dislocation that gathers more Al, but not the one that gathers more Mg. Binding energies in other hosts, and the charge levels, are unchecked. In 15 repeats, a cell with 1.8 times the atoms changed r²SCAN's binding by 0.025 eV (3%) on average, and by up to 0.08 eV (20%) for a charged dopant in GaAs. In 5, a longer line changed it by 0.016 eV (1%) on average. In 29 random cases, two searches from different seeds, one twice as wide and neither with exchanges of atoms, gave main values within 0.05 eV in 25. For a vacancy and an interstitial in SiC they differed by 0.6 and 0.7 eV (19 and 66%). In 6 cases the energy at some charge differed by over 0.1 eV, so the other charges and the levels are less sure. On 67 bindings in 14 semiconductors, r²SCAN in VASP differed by 0.024 eV (2%) on average, and at most by 0.18 eV (43%), for Cu in InP. That leaves out five in which VASP ended in another spin state, and those in which it gave no value. In 58 tests of r²SCAN, PBEsol and RPBE on small cells, these settings gave forces within 0.5% of those at 600 eV with the default cores.", "doubts": ["A charged defect's binding here includes the electrostatic potential of a charged line, which depends on the distance to the other core, and in a real crystal on its screening.", "Some of these results are doubtful; see the notes after them."], "charge": {"at_the_core": 1, "in_the_perfect_crystal": 1}, "binding_energy_eV": {"r²SCAN": 1.13, "HSE06": 1.19, "dielectric-dependent r²SCAN hybrid": 1.17}, "agreement": "All find attraction. They span 0.06 eV, or 5% of their mean size.", "by_charge": {"+1": {"r²SCAN at the core": "4 P at 2.20–2.25 Å, 0.0 μB", "r²SCAN in the perfect crystal": "4 P at 2.29 Å, 0.0 μB", "binding_eV": {"r²SCAN": 1.13, "HSE06": 1.19}}, "0": {"r²SCAN at the core": "leaves electrons in a band", "r²SCAN in the perfect crystal": "leaves electrons in a band"}, "−1": {"r²SCAN at the core": "leaves electrons in a band", "r²SCAN in the perfect crystal": "3 P at 2.28 Å, 0.0 μB, and metastable, as freeing carriers to a band gains 0.39 eV"}, "−3": {"r²SCAN at the core": "not calculated", "r²SCAN in the perfect crystal": "leaves electrons in a band"}}, "charge_levels": {"about": "Transitions between the charges that count, in eV above the perfect crystal's valence edge, so with no shallow, hydrogen-like ones. HSE06 has only the charges that r²SCAN makes stable in or near its gap, at the core or in the crystal. The core's are given only within the window in which the clean core stays neutral, as judged by the clean array's bands and by opening a bond to trap two carriers.", "r²SCAN": {"crystal's_gap": 1.85, "in_the_perfect_crystal": "none found", "window": [0.34, 1.14], "at_the_core": "none found", "binding_eV_with_the_Fermi_level_at_the_window's_ends": [1.13, 1.13]}, "HSE06": {"crystal's_gap": 2.23, "in_the_perfect_crystal": "none found", "window": [0.5, 1.59], "at_the_core": "none found", "binding_eV_with_the_Fermi_level_at_the_window's_ends": [1.19, 1.19]}}, "by_place": {"about": "r²SCAN's binding at each unlike place that it relaxed, with the charge +1 there and in the perfect crystal. ", "columns": ["x from the core's middle (Å)", "y", "the clean site's volume (% over the crystal's)", "nearest atoms", "binding (eV)"], "rows": [[0.0, -4.4, -10.6, "4 P at 2.20–2.25 Å", 1.13], [1.3, -1.8, 3.7, "3 P + 1 Ga at 2.25–2.46 Å", 1.02], [-9.7, 7.0, 0.0, "4 P at 2.26–2.30 Å", 0.0, "between the dislocations"], [8.8, -1.3, 1.3, "4 P at 2.23–2.39 Å", -0.03], [0.0, 3.9, 11.0, "4 P at 2.33–2.38 Å", -0.17]]}, "structures_in_r²SCAN": {"about": "Of the main states. Atoms are given in Å from the guest, with z along the line, and at the core y normal to {001}. The crystal's nearest neighbours are 2.36 Å apart. A Löwdin charge depends on its basis, and suits only a comparison of the two places.", "clean_core": {"period_ang": 3.86, "in_7.71_ang_of_line": {"rings_of_3_4_5_or_7_atoms": {"5": 4, "7": 4}, "atoms_without_their_four_usual_neighbours": {"Ga bonded to 1 Ga and 3 P": 4}}, "shortest_and_longest_bonds_ang": {"Ga–P": [2.27, 2.62], "Ga–Ga": [2.42, 2.42]}, "least_and_greatest_bond_angle_deg": [99, 133]}, "at_the_core": {"ang_from_the_core's_middle": 4.4, "side": "the extra half-plane's (compressed)", "clean_site's_Voronoi_volume_percent_over_the_crystal's": -10.6, "clean_site's_neighbours": {"P": 4}, "electron's_potential_energy_at_the_clean_site_over_the_far_atoms'_eV": 0.84, "nearest_atoms": "4 P at 2.20–2.25 Å", "ang_off_its_site": 0.02, "host_atoms_that_moved_over_0.3_bonds": 0, "Lowdin_charge_e": 0.48, "moment_added_to_the_cell_muB": 0.0, "charge_correction_eV": 0.07, "atoms": ["Si 0.00 0.00 0.00", "P 1.71 1.38 0.00", "P -1.72 1.38 0.00", "P 0.00 -1.26 -1.86", "P 0.00 -1.26 1.86", "Ga -1.21 2.67 -1.94", "Ga 1.21 2.67 -1.95", "Ga -1.21 2.67 1.95", "Ga 1.20 2.67 1.95", "Ga 3.64 0.12 0.00", "Ga -3.64 0.12 0.00", "Ga 1.92 -2.54 -1.91", "Ga -1.93 -2.54 1.91", "Ga 1.92 -2.55 1.91", "Ga -1.93 -2.54 -1.91", "Ga 0.00 0.00 -3.85", "Ga 0.00 0.00 3.85"]}, "in_the_perfect_crystal": {"nearest_atoms": "4 P at 2.29 Å", "ang_off_its_site": 0.0, "host_atoms_that_moved_over_0.3_bonds": 0, "Lowdin_charge_e": 0.47, "moment_added_to_the_cell_muB": 0.0, "charge_correction_eV": 0.07, "atoms": ["Si 0.00 0.00 0.00", "P -2.15 -0.76 0.00", "P 0.00 2.29 0.00", "P 1.08 -0.76 1.87", "P 1.08 -0.76 -1.87", "Ga -1.12 3.13 1.95", "Ga -3.33 0.02 -1.95", "Ga -3.33 0.02 1.95", "Ga 3.35 0.02 1.91", "Ga -1.12 3.13 -1.95", "Ga 1.10 -3.16 -1.91", "Ga 2.25 3.13 0.00", "Ga 1.10 -3.16 1.91", "Ga 3.35 0.02 -1.91", "Ga -2.20 -3.17 0.00", "Ga -0.02 0.02 3.86", "Ga -0.02 0.02 -3.86"]}}, "notes_on_the_results": {"doubts": ["So whatever happens over about 5 Å from a core may owe more to the cell than to a lone dislocation."]}, "run_times": ["r²SCAN relaxation of the host alone in the dipole's cell, with a search for lower electronic states, in our DFT code (560 atoms): 37 s on one H200.", "a search of a defect's sites and shapes, with the learned potential PET-MAD, 2 runs (560 to 576 atoms): 246 to 309 s each on 16 vCPUs (AMD EPYC, Intel Xeon).", "r²SCAN relaxation of the defect in the dipole's cell, with a search for lower electronic states, in our DFT code, 10 runs (560 atoms): 40 to 71 s each on one H100.", "relaxations with a learned potential, and not DFT, 7 runs (560 to 576 atoms): 4 to 7 s each on one shared H100.", "HSE06 single point of the defect in the dipole's cell, with a search for lower electronic states, in our DFT code (560 atoms): 85 s on one H100.", "HSE06 single point of the host alone in the dipole's cell, with a search for lower electronic states, in our DFT code (560 atoms): 84 s on one H200.", "r²SCAN relaxation of carriers that the clean core traps, in the dipole's cell, with a search for lower electronic states, in our DFT code (560 atoms): 41 s on one H200.", "HSE06 single point of carriers that the clean core traps, in the dipole's cell, with a search for lower electronic states, in our DFT code (560 atoms): 81 s on one H100.", "r²SCAN relaxation of carriers that the clean core traps, in the dipole's cell, with a search for lower electronic states, in our DFT code (560 atoms): 63 s on one H100.", "dielectric-dependent r²SCAN hybrid single point of the defect in the dipole's cell, with a search for lower electronic states, in our DFT code (560 atoms): 113 s on one H100.", "dielectric-dependent r²SCAN hybrid single point of the host alone in the dipole's cell, with a search for lower electronic states, in our DFT code (560 atoms): 104 s on one H200.", "r²SCAN relaxation of the host alone in the perfect supercell, with a search for lower electronic states, in our DFT code (576 atoms): 35 s on one H200.", "r²SCAN relaxation of the defect in the perfect supercell, with a search for lower electronic states, in our DFT code, 7 runs (576 atoms): 42 to 114 s each on one H100.", "HSE06 single point of the defect in the perfect supercell, with a search for lower electronic states, in our DFT code, 2 runs (576 atoms): 91 to 101 s each on one H100.", "HSE06 single point of the host alone in the perfect supercell, with a search for lower electronic states, in our DFT code (576 atoms): 79 s on one H200.", "dielectric-dependent r²SCAN hybrid single point of the defect in the perfect supercell, with a search for lower electronic states, in our DFT code (576 atoms): 126 s on one H100.", "dielectric-dependent r²SCAN hybrid single point of the host alone in the perfect supercell, with a search for lower electronic states, in our DFT code (576 atoms): 112 s on one H200."]}